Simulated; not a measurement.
{"material": "amorphous Ge₃₂S₃₇Se₃₁", "family": "selector and phase-change alloys", "design": {"base": "Ge", "second": "Se", "second_percent": 31, "third": "S", "third_percent": 37, "fourth": null, "fourth_percent": 0}, "nominal_atomic_percent": {"Ge": 32.0, "S": 37.0, "Se": 31.0}, "method": "One cell of this glass, which learned potentials quenched from the melt and DFT then relaxed. One cell's values scatter about the glass's. The melts were cooled under a load, which was chosen to bring six trial glasses near their measured densities. So fast a quench leaves more disorder than a real glass has, and the composition may really crystallise or unmix. VASP then calculated the cells in r²SCAN+rVV10 at one k-point, without spin. A cell counts as relaxed if no force is over 0.15 eV/Å. A learned potential proposes how the ions follow a strain or a field, and directions in which it slides are pinned. That can leave one cell's modulus a fifth too high. The moduli are Voigt's averages, an upper bound. Neighbours are counted within 0.4 Å of the sum of their covalent radii but not across four-membered rings, and their means are over the atoms. The mean bond length averages each kind of bond's median. The formation energy is from the elements' crystals and molecules, whose runs had their own cutoff and k-meshes, with no correction. The electrons' responses are plain r²SCAN's. The spectrum is of independent electrons on a finer mesh, with the empty bands raised by HSE06's shift. Tauc's line is fitted where α is 100,000 to 400,000 per cm. The index is at 1550 nm, from that spectrum alone. The index leaves out the defects' absorption, below the Tauc gap or under 0.25 eV in r²SCAN. A nearly gapless cell's index can be a fifth from the others'.", "check_against_measurements": {"summary": "Against measurements on chalcogenide films and glasses, this method's mean error, and its root-mean-square error in a change, were: density 3% low and 4% (32 cases, and 1 with no value); Young's modulus 14% low and 20% (32 cases); index 7% high and 11% (18 cases); dielectric constant κ 4% high and 24% (8 cases, and 2 with no value); Tauc gap 22% low and 29% (27 cases). Over amorphous materials of all sorts, they were 1% high and 2% for 50 bond lengths, and 1% high and 13% for 53 coordination numbers. Between like materials the Tauc gap did no better than predicting no change. There were too few cases to judge dielectric constant κ. No formation energy or thermal conductivity was compared.", "properties": {"density": {"bar": "met", "least_change_taken_as_resolved": "10%"}, "Young's modulus": {"bar": "missed, with an error in a change of 20%, against a bar of 13% and 44% for predicting no change", "least_change_taken_as_resolved": "22%"}, "refractive index": {"bar": "missed, with an error in a change of 11%, against a bar of 3.5% and 22% for predicting no change", "least_change_taken_as_resolved": "13%"}, "mean bond length": {"bar": "missed, with an error in a change of 2.7% among films, against a bar of 2% and 22% for predicting no change", "least_change_taken_as_resolved": "4%"}, "mean coordination number": {"bar": "missed, with an error in a change of 13% (15% among films), against a bar of 10% and 69% for predicting no change", "least_change_taken_as_resolved": "17%"}}, "failed": {"Tauc gap, between like materials": "an error in a change of 29%, against a bar of 9% and 24% for predicting no change"}}, "atoms_in_the_cell": {"Ge": 32, "S": 37, "Se": 31}, "density_g_per_cm3": 3.432, "youngs_modulus_gpa": 13.965, "mean_coordination": 2.64, "mean_bond_length_angstrom": 2.301, "formation_energy_ev_per_atom": -0.232, "bulk_modulus_gpa": 9.644, "shear_modulus_gpa": 5.548, "failures": [], "structure_from_the_learned_potential": {"cubic_cell_side_angstrom": 14.308, "positions_angstrom": {"Ge": [[12.747, 0.304, 1.562], [2.802, 10.322, 10.807], [3.406, 7.137, 1.854], [5.047, 2.395, 13.737], [11.433, 11.064, 13.294], [8.986, 11.002, 8.102], [1.23, 9.828, 7.965], [2.066, 9.307, 13.476], [8.016, 2.965, 4.308], [0.797, 14.048, 3.319], [7.241, 11.004, 5.161], [5.126, 10.093, 3.236], [11.124, 3.869, 10.646], [8.814, 6.263, 9.757], [5.33, 2.729, 5.405], [4.004, 7.522, 9.431], [8.724, 9.219, 12.326], [13.549, 13.983, 12.012], [11.028, 4.504, 4.156], [7.721, 2.949, 11.599], [11.035, 8.103, 7.809], [8.122, 11.536, 11.703], [13.947, 2.223, 9.821], [11.599, 6.085, 1.127], [12.608, 4.683, 7.685], [9.739, 12.812, 1.03], [6.661, 11.144, 0.331], [14.202, 7.463, 1.211], [3.696, 1.722, 2.088], [13.037, 10.578, 6.552], [8.455, 5.69, 2.258], [5.173, 4.375, 8.808]], "S": [[7.633, 12.707, 1.643], [11.796, 4.079, 2.096], [4.007, 6.284, 11.281], [6.198, 12.028, 12.65], [6.559, 6.784, 2.578], [13.767, 12.719, 2.1], [2.88, 11.299, 12.81], [10.966, 9.055, 12.44], [9.616, 6.234, 4.091], [7.007, 0.854, 11.485], [6.531, 4.028, 13.138], [0.709, 9.852, 5.805], [10.085, 2.715, 5.105], [6.732, 4.46, 5.387], [10.463, 5.924, 11.178], [3.607, 8.52, 3.62], [5.388, 6.424, 7.982], [1.433, 0.223, 11.952], [9.276, 6.681, 7.611], [5.706, 1.247, 1.229], [7.512, 9.794, 7.011], [4.791, 9.404, 10.302], [9.523, 6.347, 0.392], [12.372, 7.7, 2.469], [0.072, 3.296, 7.932], [6.772, 1.15, 4.747], [1.671, 1.407, 10.255], [11.342, 9.225, 5.882], [3.637, 7.851, 14.063], [13.224, 3.715, 11.339], [4.667, 10.978, 1.249], [10.88, 3.441, 8.471], [9.875, 2.489, 11.92], [7.272, 9.536, 3.497], [10.308, 9.693, 9.289], [0.534, 9.554, 0.758], [1.322, 8.731, 11.427]], "Se": [[1.381, 6.068, 2.392], [13.38, 10.182, 8.879], [12.934, 5.098, 5.364], [0.897, 13.446, 5.615], [12.928, 6.882, 8.636], [2.889, 13.829, 2.241], [4.522, 2.438, 7.625], [12.59, 0.266, 9.921], [3.524, 4.311, 10.479], [13.548, 11.641, 12.408], [9.1, 12.387, 4.673], [7.783, 9.076, 0.188], [8.02, 12.563, 9.611], [12.923, 12.947, 6.001], [2.136, 7.638, 8.012], [5.002, 11.737, 4.947], [7.601, 4.052, 9.407], [3.304, 2.839, 4.168], [8.07, 3.398, 1.997], [9.872, 12.922, 12.798], [4.831, 1.043, 11.791], [2.955, 3.124, 0.265], [11.068, 10.894, 1.318], [2.405, 11.665, 8.913], [7.42, 7.694, 10.989], [14.013, 1.808, 2.883], [9.901, 12.815, 6.844], [5.011, 5.377, 1.779], [10.445, 0.396, 2.218], [13.212, 6.24, 13.721], [12.41, 0.986, 13.62]]}}, "structure_relaxed_by_dft": {"cubic_cell_side_angstrom": 14.233, "positions_angstrom": {"Ge": [[12.7, 0.386, 1.674], [2.903, 10.185, 10.823], [3.34, 7.038, 1.814], [4.905, 2.469, 13.426], [11.504, 11.101, 13.386], [9.108, 11.055, 8.171], [1.548, 9.704, 7.88], [2.0, 9.307, 13.431], [7.779, 3.084, 4.208], [0.882, 14.086, 3.4], [7.2, 10.918, 5.288], [5.138, 9.932, 3.304], [11.097, 3.987, 10.583], [8.804, 5.943, 9.642], [5.048, 2.898, 5.263], [3.945, 7.181, 9.67], [8.886, 9.165, 12.327], [13.437, 14.05, 11.998], [10.846, 4.56, 4.031], [7.598, 2.715, 11.363], [11.111, 8.131, 7.73], [8.25, 11.458, 11.745], [13.741, 2.096, 9.508], [11.5, 5.978, 0.952], [12.403, 4.714, 7.578], [9.686, 12.822, 1.154], [6.715, 11.041, 0.412], [14.09, 7.378, 1.183], [3.582, 1.842, 1.895], [13.224, 10.605, 6.559], [8.365, 5.701, 2.023], [5.008, 3.918, 8.947]], "S": [[7.558, 12.694, 1.717], [11.651, 4.001, 2.004], [3.336, 5.858, 11.374], [6.248, 11.818, 12.612], [6.459, 6.792, 2.342], [13.714, 12.73, 2.276], [2.91, 11.266, 12.79], [11.135, 9.104, 12.485], [9.458, 6.309, 3.864], [7.089, 0.652, 12.122], [6.336, 4.072, 12.664], [0.981, 9.929, 5.736], [9.844, 2.836, 5.05], [6.497, 4.603, 5.237], [10.718, 6.082, 11.018], [3.597, 8.354, 3.62], [5.588, 6.053, 8.612], [1.35, 0.545, 11.751], [9.396, 6.834, 7.474], [5.593, 1.395, 1.051], [7.519, 9.863, 7.208], [4.787, 8.985, 10.675], [9.453, 6.194, 0.112], [12.202, 7.585, 2.359], [13.979, 3.068, 7.531], [6.511, 1.288, 4.659], [1.496, 1.052, 9.771], [11.509, 9.354, 5.842], [3.541, 7.791, 13.965], [13.268, 3.607, 11.091], [4.698, 10.784, 1.299], [10.654, 3.557, 8.421], [9.796, 2.587, 11.807], [7.277, 9.393, 3.652], [10.576, 9.797, 9.247], [0.447, 9.508, 0.779], [1.212, 8.775, 11.381]], "Se": [[1.319, 6.013, 2.438], [13.653, 10.111, 8.863], [12.61, 5.398, 5.306], [1.031, 13.573, 5.724], [13.046, 6.875, 8.47], [2.931, 13.841, 2.239], [3.78, 2.798, 7.231], [12.305, 0.214, 9.949], [3.079, 3.928, 10.384], [13.61, 11.757, 12.556], [8.979, 12.377, 4.704], [8.028, 9.11, 0.33], [8.187, 12.614, 9.716], [13.016, 12.99, 6.129], [2.481, 7.534, 7.834], [4.914, 11.533, 5.044], [7.023, 2.66, 9.068], [3.1, 3.046, 3.899], [7.95, 3.412, 1.871], [9.946, 12.945, 12.906], [4.917, 0.792, 11.745], [2.788, 3.168, 0.043], [11.079, 10.953, 1.483], [2.83, 11.476, 8.854], [7.692, 7.692, 11.023], [13.984, 1.906, 2.976], [9.813, 12.907, 6.833], [4.967, 5.312, 1.584], [10.387, 0.484, 2.33], [13.217, 6.15, 13.566], [12.494, 1.204, 13.681]]}}, "run_times": ["melt and quench on a learned NEP in LAMMPS, and an anneal on PET-MAD-S 1.6, 6 runs (100 atoms): 721 to 1,568 s each on 4 vCPUs (AMD EPYC, Intel Xeon).", "r²SCAN+rVV10 relaxation in VASP, 6 runs (100 atoms): 232 to 3,682 s each on 16 vCPUs (AMD EPYC, Intel Xeon).", "r²SCAN response to a field in VASP, 4 runs (100 atoms): 1,470 to 2,610 s each on 16 vCPUs (AMD EPYC).", "r²SCAN+rVV10 force constants in VASP, 4 runs (100 atoms): 786 to 1,224 s each on 16 vCPUs (AMD EPYC).", "r²SCAN+rVV10 elastic constants in VASP, 6 runs (100 atoms): 800 to 1,277 s each on 16 vCPUs (AMD EPYC, Intel Xeon).", "HSE06 levels in VASP, 4 runs (100 atoms): 157 to 218 s each on 16 vCPUs (AMD EPYC, Intel Xeon).", "r²SCAN optical spectrum in VASP, 4 runs (100 atoms): 610 to 908 s each on 16 vCPUs (AMD EPYC, Intel Xeon)."]}